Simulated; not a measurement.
{"reaction": "[Cu(C₂H₄NO₂)(H₂O)] + C₂H₄NO₂⁻ ⇌ [Cu(C₂H₄NO₂)₂]⁻ + H₂O", "what": "Binding of C₂H₄NO₂⁻, to give Cu(I) with 2 × glycinate, at a net charge of −1", "ligand": {"name": "glycinate", "as_a_neutral_molecule": "C₂H₅NO₂", "SMILES_without_its_movable_protons,_and_with_its_donors_numbered": "[NH2:1]CC([O-:2])=[O:3]"}, "about": "An equilibrium in water at 25 °C and infinite dilution, of the sort that decides what wet etches, cleans and polishes dissolve and keep in solution. A complex here has one central atom, and is given in its lowest form found, with whatever number of bound waters that has. Ions and ligands are crossed to fill series, so many of these species would really precipitate, polymerise or react further, or form too slowly to be seen, and none of that is considered.", "series": ["Binding of C₂H₄NO₂⁻, to give M(I) with 2 × glycinate, at a net charge of −1", "Binding of L, with a charge of −1, to give Cu(I) with 2 × L, at a net charge of −1", "Binding of C₂H₄NO₂⁻, to give Cu(I) with n × glycinate, at a net charge of +1 − n"], "method": {"solvent": "There are two models of the water, both inside a continuum. The fuller one gives each solute 12 explicit outer waters, beyond any that are bound to its centre. The other has no outer waters. The continuum has no hydrogen bonds, and hydrates small or highly charged ions too weakly, so without outer waters a reaction that neutralises charge is often too favourable by many powers of ten.", "structures": "The learned potential OrbMol-v2, with a cheap continuum and corrections from DFT, searched the number of bound waters, the donors, the protons' places, the shape and the conformation. The lowest forms were then relaxed in B3LYP-D4 by PySCF, in C-PCM water with SMD's radii, with def2-SVP on H to F, def2-TZVP on heavier atoms (less the main groups' f functions), and diffuse functions on N, chalcogens and halogens. They were ranked by their free energy in ωB97M-V, the main method, less 8 kJ/mol for each bound water, which is our estimate of its gain from outer waters. The lowest was given outer waters, as were any close second and any likely form with one or two more bound waters, which may last only among outer ones. The lowest of those was then taken, by that method and the potential's vibrations, or by DFT's own where those were in doubt. It's used in every method. The model with no outer waters uses the form from which that cluster was begun, which needn't be its own lowest. Except under its clusters, a species is described below as it is with no outer waters.", "outer_waters": "The learned potential searched about 250 arrangements of the outer waters on that form, and B3LYP-D4 relaxed the whole of the likeliest cluster in which the solute keeps its protons and ligands. Its vibrations are from one-sided differences of DFT's forces, less the potential's estimate of their anharmonic error. A solute X has the chemical potential of X(H₂O)₁₂, less that of (H₂O)₁₂ at a twelfth of the liquid's concentration. One minimum so stands for the liquid's many arrangements. Bound waters may come off as it relaxes, which leaves more than 12 outer ones, and those further ones are subtracted at water's own chemical potential. The solute's conformation isn't searched again among the waters, so it may keep an inner hydrogen bond that they would really open. A free ligand, or an ion with only water's ligands, usually has the mean of two or three independent searches. Any CCSD(T) value with outer waters is ωB97M-V's, plus what CCSD(T) changes in the reaction without them, in which each proton is for this counted as H₃O⁺ less H₂O. There is none if a species has another form among the waters.", "free_energies": "All methods share the terms for nuclear motion: a rigid rotor with B3LYP-D4's unscaled harmonic vibrations, from differences of its forces, with Grimme's free-rotor entropy for modes under about 100 cm⁻¹. Small imaginary wavenumbers, which waters' nearly free turns often give, count as real. The terms include the spin's multiplicity and the symmetry number, which for a complex and its clusters is that of its donors on the nearest ideal polyhedron, halved if it's chiral and its ligand isn't. A linear complex has the whole molecule's, if that is larger. Other forms, conformers and orbital degeneracy aren't counted. Solutes are at 1 mol/L, and water is the pure liquid.", "energies": "Final energies are single points by PySCF, in the def2-TZVPD basis with density fitting, in SMD's continuum of water at 25 °C, with SMD18's radii for Br and I and at least 2 Å for each metal. Elements past Kr have def2's scalar-relativistic core potentials, and there is no other relativity, no spin–orbit coupling and no counterpoise correction. The second continuum is C-PCM, with 1.2 times the van der Waals radii (1.32 Å for H, and at least 2.4 Å for metals) and no surface tensions. The values in a vacuum are on the same structures. There most ions with two or more negative charges don't bind their last electrons, which only the basis holds in. CCSD(T) is a composite estimate of its basis limit in a vacuum, with ωB97M-V's solvation energy added: Hartree–Fock in quadruple zeta, MP2's correlation extrapolated from triple and quadruple zeta (both by PySCF), and Psi4's DLPNO-CCSD(T) less its local MP2 in triple zeta, with its normal cut-offs, but for a tight one on pairs and looser ones on triples. The bases are jun-cc-pV(n+d)Z for H, B to F and Al to Cl, cc-pwCVnZ for the d block, and aug-cc-pwCVnZ less its highest diffuse shell for the heavier p block, with core potentials from Cu on. The d block's outer cores and the heavier p block's d shells are correlated, and other cores are frozen. On 14 small reactions of ours, the local approximation was 0.014 eV (0.6% of their mean size) from canonical CCSD(T) on average, and at most 0.04 eV (3%), and bound every complex a little too weakly.", "water": "With outer waters, a water molecule's chemical potential is the step from (H₂O)₁₂ to (H₂O)₁₃, by the means of about 16 searches of each. Without them, it's that of one molecule in the continuum, at 55.34 mol/L.", "properties": "Charges, spins and Wiberg's bond orders are of ωB97M-V's orbitals in SMD, in intrinsic atomic orbitals that are built on the free atoms' Hartree–Fock orbitals. The frontier levels are that calculation's too, where the lowest empty one is often a diffuse state, and the dipole is about the centre of mass.", "tests": "Of 464 species that were searched again with twice the starts, 13 came out over 14 kJ/mol lower with outer waters, which is 2.5 powers of ten in a constant, and 13 as much higher. The largest fall was 25 kJ/mol. Of 925 searches of outer waters on ions that had several, 1 ended over 25 kJ/mol above their middle one, or the lower of two. Such a stray is left out, but wouldn't be noticed in a complex with a ligand, which nearly always has only one. In 189 reactions with no outer waters, ωB97M-V/def2-QZVPPD was 2.9 kJ/mol from the main method on average (4.2% of their free energies' mean size). In 189 reactions with no outer waters, ωB97M-V by Psi4 was 0.9 kJ/mol from the main method on average (1.3% of their free energies' mean size).", "runs": "The runs below include those on rival forms, whose warnings needn't apply to the forms that are used."}, "results": [{"model": "with 12 outer waters", "equation": "[Cu(C₂H₄NO₂)(H₂O)] + C₂H₄NO₂⁻ ⇌ [Cu(C₂H₄NO₂)₂]⁻ + H₂O", "known_error": "Against 553 binding constants that were measured, or follow from measured constants, ωB97M-V's values with 12 outer waters were 2.5 powers of ten off on average (50% of their mean size), with a mean error of +1.8. The other methods' average misses were: PBE0-D3(BJ) 3.3, r²SCAN-D4 2.9, CCSD(T) 2.5 (on 131). Between like-charged cases that differ only in the ion or the ligand, the 2741 changes were off by 67% of their measured mean size, and 92% of the 1754 of a power of ten or more had the right sign. Within one oxidation state, the 2708 changes were off by 67% of their measured mean size, and 92% of the 1736 of a power of ten or more had the right sign. The check of ωB97M-V, whose marks were 2 powers of ten, 50% and 85%, was missed. For the 172 with a ligand that we class, like this one, as binding by two donors, the mean error was +2.3, with a standard deviation of 1.8. For the 16 with this case's charges, the mean error was −0.1, with a standard deviation of 2.0. For the 5 with this ion, the mean error was −1.1, with a standard deviation of 1.3. For the 20 with this ligand, the mean error was +0.5, with a standard deviation of 1.9.", "scatter": "Independent searches of one solute's outer waters scatter by about 6 kJ/mol, which here is a standard deviation of about 1.5 in the value.", "log₁₀ K of binding": {"ωB97M-V": 5.1, "PBE0-D3(BJ)": 3.9, "r²SCAN-D4": 4.1, "CCSD(T)": 6.0}, "agreement": "The 4 methods agree in sign, and span 2.1, or 41% of ωB97M-V's value. They share the structures and the model of the water, whose errors aren't in that spread."}, {"model": "with no outer waters", "equation": "[Cu(C₂H₄NO₂)(H₂O)] + C₂H₄NO₂⁻ ⇌ [Cu(C₂H₄NO₂)₂]⁻ + H₂O", "known_error": "Against 553 binding constants that were measured, or follow from measured constants, ωB97M-V's values with no outer waters were 9.3 powers of ten off on average (185% of their mean size), with a mean error of +9.3. The other methods' average misses were: PBE0-D3(BJ) 10.0, r²SCAN-D4 10.1, LC-ωPBE-D3(BJ) 10.4, CCSD(T) 9.1 (on 188). Between like-charged cases that differ only in the ion or the ligand, the 2741 changes were off by 121% of their measured mean size, and 93% of the 1754 of a power of ten or more had the right sign. Within one oxidation state, the 2708 changes were off by 120% of their measured mean size, and 93% of the 1736 of a power of ten or more had the right sign. The check of ωB97M-V, whose marks were 2 powers of ten, 50% and 85%, was missed. For the 172 with a ligand that we class, like this one, as binding by two donors, the mean error was +9.8, with a standard deviation of 4.6. For the 16 with this case's charges, the mean error was +8.7, with a standard deviation of 4.2. For the 5 with this ion, the mean error was +1.9, with a standard deviation of 2.8. For the 20 with this ligand, the mean error was +7.0, with a standard deviation of 3.0.", "log₁₀ K of binding": {"ωB97M-V": 6.4, "PBE0-D3(BJ)": 7.0, "r²SCAN-D4": 7.8, "LC-ωPBE-D3(BJ)": 7.5, "CCSD(T)": 7.4}, "agreement": "The 5 methods agree in sign, and span 1.4, or 22% of ωB97M-V's value. They share the structures and the model of the water, whose errors aren't in that spread.", "in_another_continuum": {"ωB97M-V in C-PCM": 7.3}}], "free_energy's_parts_kJ_per_mol": {"ωB97M-V energy in a vacuum": -103.9, "ωB97M-V SMD solvation": 43.5, "B3LYP-D4 nuclear motion, with spin and symmetry": 23.7, "total with no outer waters": -36.8, "ωB97M-V change to the model with outer waters": 7.7, "total with 12 outer waters": -29.1}, "species": [{"species": "[Cu(C₂H₄NO₂)(H₂O)]", "spin": "singlet", "coordination_number": 3, "shape": "distorted T-shaped", "opposite_each_other": ["H₂O and amine N of C₂H₄NO₂"], "bonds_to_the_centre": [{"donor": "amine N of C₂H₄NO₂", "B3LYP-D4_lengths_Å": [1.974], "ωB97M-V_bond_orders": [0.24]}, {"donor": "carboxyl O of C₂H₄NO₂", "B3LYP-D4_lengths_Å": [2.246], "ωB97M-V_bond_orders": [0.07]}, {"donor": "H₂O", "B3LYP-D4_lengths_Å": [1.963], "ωB97M-V_bond_orders": [0.18]}], "ωB97M-V_charges_e": {"Cu": 0.72, "C₂H₄NO₂": -0.82, "H₂O": 0.1}, "most_positive_proton": {"on": "O", "ωB97M-V_charge_e": 0.442, "B3LYP-D4_bond_length_Å": 0.972}, "ωB97M-V_levels_eV": {"highest filled": -8.419, "lowest empty": 0.624}, "ωB97M-V_dipole_D": 15.27, "ωB97M-V_SMD_solvation_energy_kJ_per_mol": -157.5, "CCSD_T1_diagnostic": 0.0186, "B3LYP-D4_zero_point_energy_kJ_per_mol": 247.3, "symmetry_number": 1, "searched": {"relaxations by the learned potential": 528, "constitutions ranked by DFT": 57, "forms that DFT began to relax": 12}, "other_forms": [{"form": "[Cu(C₂H₄NO₂)(H₂O)₂]", "spin": "singlet", "shape": "T-shaped", "donors": {"amine N of C₂H₄NO₂": 1, "H₂O": 2}, "free_energy_above_it_with_no_outer_waters_kJ_per_mol": {"ωB97M-V": 17.0, "PBE0-D3(BJ)": 14.7, "r²SCAN-D4": 13.4, "LC-ωPBE-D3(BJ)": 19.6}}, {"form": "[Cu(C₂H₄NO₂)(H₂O)₃]", "spin": "singlet", "shape": "seesaw", "donors": {"amine N of C₂H₄NO₂": 1, "H₂O": 3}, "free_energy_above_it_with_no_outer_waters_kJ_per_mol": {"ωB97M-V": 24.8, "PBE0-D3(BJ)": 25.8, "r²SCAN-D4": 19.6, "LC-ωPBE-D3(BJ)": 32.2}}], "forms_compared_with_outer_waters": {"about": "Each is from its own search, and as DFT left it. Their free energies are by ωB97M-V and the learned potential's vibrations, and are unsure by about 10 kJ/mol. ", "forms": [{"form": "[Cu(C₂H₄NO₂)(H₂O)]", "spin": "singlet", "shape": "T-shaped", "donors": {"amine N of C₂H₄NO₂": 1, "carboxyl O of C₂H₄NO₂": 1, "H₂O": 1}, "free_energy_kJ_per_mol": 0}, {"form": "[Cu(C₂H₄NO₂)(H₂O)₃]", "spin": "singlet", "shape": "tetrahedral", "donors": {"amine N of C₂H₄NO₂": 1, "H₂O": 3}, "free_energy_kJ_per_mol": 19}]}, "its_clusters_with_outer_waters": [{"hydrogen_bonds_given_to_the_outer_waters": 3, "hydrogen_bonds_taken_from_them": 5, "ωB97M-V_charge_on_them_e": -0.1, "B3LYP-D4_bonds_to_the_centre_Å": {"amine N of C₂H₄NO₂": [1.954], "carboxyl O of C₂H₄NO₂": [2.364], "H₂O": [1.934]}, "ωB97M-V_chemical_potential_less_that_with_no_outer_waters_kJ_per_mol": -13.0}]}, {"species": "C₂H₄NO₂⁻", "spin": "singlet", "most_positive_proton": {"on": "N", "ωB97M-V_charge_e": 0.298, "B3LYP-D4_bond_length_Å": 1.021}, "ωB97M-V_most_negative_donor's_charge_e": -0.8, "ωB97M-V_levels_eV": {"highest filled": -9.152, "lowest empty": 1.204}, "ωB97M-V_dipole_D": 8.14, "ωB97M-V_SMD_solvation_energy_kJ_per_mol": -314.9, "CCSD_T1_diagnostic": 0.0159, "B3LYP-D4_zero_point_energy_kJ_per_mol": 174.2, "symmetry_number": 1, "searched": {"relaxations by the learned potential": 132, "constitutions ranked by DFT": 1, "forms that DFT began to relax": 1}, "its_clusters_with_outer_waters": [{"hydrogen_bonds_given_to_the_outer_waters": 0, "hydrogen_bonds_taken_from_them": 6, "ωB97M-V_charge_on_them_e": -0.44, "ωB97M-V_chemical_potential_less_that_with_no_outer_waters_kJ_per_mol": -21.5}, {"hydrogen_bonds_given_to_the_outer_waters": 0, "hydrogen_bonds_taken_from_them": 6, "ωB97M-V_charge_on_them_e": -0.46, "ωB97M-V_chemical_potential_less_that_with_no_outer_waters_kJ_per_mol": -17.7}, {"hydrogen_bonds_given_to_the_outer_waters": 0, "hydrogen_bonds_taken_from_them": 5, "ωB97M-V_charge_on_them_e": -0.42, "ωB97M-V_chemical_potential_less_that_with_no_outer_waters_kJ_per_mol": -10.9}]}, {"species": "[Cu(C₂H₄NO₂)₂]⁻", "spin": "singlet", "coordination_number": 3, "shape": "distorted T-shaped", "opposite_each_other": ["amine N of C₂H₄NO₂ and amine N of C₂H₄NO₂"], "bonds_to_the_centre": [{"donor": "amine N of C₂H₄NO₂", "B3LYP-D4_lengths_Å": [1.951, 1.966], "ωB97M-V_bond_orders": [0.25, 0.24]}, {"donor": "carboxyl O of C₂H₄NO₂", "B3LYP-D4_lengths_Å": [2.352], "ωB97M-V_bond_orders": [0.05]}], "ωB97M-V_charges_e": {"Cu": 0.67, "C₂H₄NO₂, on average": -0.83}, "most_positive_proton": {"on": "N", "ωB97M-V_charge_e": 0.333, "B3LYP-D4_bond_length_Å": 1.023}, "ωB97M-V_levels_eV": {"highest filled": -8.235, "lowest empty": 0.893}, "ωB97M-V_dipole_D": 22.19, "ωB97M-V_SMD_solvation_energy_kJ_per_mol": -398.1, "CCSD_T1_diagnostic": 0.0189, "B3LYP-D4_zero_point_energy_kJ_per_mol": 365.4, "symmetry_number": 1, "searched": {"relaxations by the learned potential": 528, "constitutions ranked by DFT": 48, "forms that DFT began to relax": 11}, "other_forms": [{"form": "[Cu(C₂H₄NO₂)₂]⁻", "spin": "singlet", "shape": "seesaw", "donors": {"amine N of C₂H₄NO₂": 2, "carboxyl O of C₂H₄NO₂": 2}, "free_energy_above_it_with_no_outer_waters_kJ_per_mol": {"ωB97M-V": -1.9, "PBE0-D3(BJ)": -1.4, "r²SCAN-D4": -2.6, "LC-ωPBE-D3(BJ)": -1.8}}], "B3LYP-D4_harmonic_wavenumbers_cm⁻¹": "14 25 40 66 80 97 110 165 198 252 270 414 484 492 502 565 572 600 612 696 706 895 897 952 968 1068 1071 1084 1111 1160 1172 1308 1313 1356 1359 1411 1416 1448 1456 1571 1585 1586 1589 3042 3061 3117 3122 3471 3475 3530 3539", "B3LYP-D4_atoms_Å": "Cu 0.000 0.000 0.000; N -0.109 1.229 1.531; C -1.509 1.480 1.927; C -2.420 0.255 1.743; O -3.544 0.305 2.305; O -2.001 -0.695 1.023; H 0.394 0.788 2.307; H 0.367 2.118 1.366; H -1.582 1.828 2.969; H -1.916 2.276 1.285; N 0.361 -1.077 -1.586; C -0.790 -1.869 -2.066; C -2.007 -1.015 -2.446; O -1.878 0.236 -2.492; O -3.061 -1.657 -2.713; H 0.674 -0.452 -2.334; H 1.147 -1.710 -1.413; H -0.515 -2.461 -2.956; H -1.087 -2.578 -1.280", "its_clusters_with_outer_waters": [{"hydrogen_bonds_given_to_the_outer_waters": 3, "hydrogen_bonds_taken_from_them": 8, "ωB97M-V_charge_on_them_e": -0.49, "B3LYP-D4_bonds_to_the_centre_Å": {"amine N of C₂H₄NO₂": [1.959, 1.969], "carboxyl O of C₂H₄NO₂": [2.341]}, "ωB97M-V_chemical_potential_less_that_with_no_outer_waters_kJ_per_mol": -31.0}], "the_first_cluster's_B3LYP-D4_atoms_Å": "Cu 0.000 0.000 0.000; N 0.012 1.551 1.213; C -1.345 2.046 1.512; C -2.429 0.968 1.453; O -3.567 1.278 1.907; O -2.143 -0.142 0.932; H 0.484 1.285 2.080; H 0.558 2.320 0.804; H -1.392 2.542 2.493; H -1.620 2.796 0.756; N 0.106 -1.455 -1.308; C -1.007 -1.417 -2.275; C -1.414 -0.016 -2.715; O -0.599 0.938 -2.585; O -2.576 0.110 -3.204; H 1.007 -1.451 -1.801; H 0.044 -2.352 -0.815; H -0.766 -1.985 -3.191; H -1.883 -1.895 -1.824; O -6.522 0.090 -1.109; H -6.236 -0.081 -0.174; H -7.413 -0.287 -1.171; O -4.585 -1.560 -2.267; H -3.882 -0.978 -2.641; H -5.287 -0.950 -1.944; O -4.280 3.853 2.454; H -4.180 3.974 3.410; H -3.984 2.923 2.286; O -5.562 -0.510 1.386; H -5.055 -1.297 1.103; H -4.852 0.152 1.594; O -1.286 -3.865 0.035; H -1.090 -4.126 0.947; H -2.125 -3.346 0.099; O -3.583 -2.299 0.217; H -3.088 -1.484 0.488; H -3.916 -2.094 -0.690; O -3.043 2.255 -4.872; H -3.537 2.892 -4.335; H -2.858 1.510 -4.250; O -1.308 3.427 -1.908; H -1.069 2.530 -2.265; H -1.382 4.000 -2.686; O 2.094 1.303 -2.439; H 2.312 1.468 -1.509; H 1.119 1.135 -2.437; O 2.759 -1.331 -2.923; H 3.508 -1.580 -2.361; H 2.628 -0.366 -2.758; O 0.959 3.932 -0.393; H 0.158 3.799 -0.953; H 1.697 3.676 -0.966; O -3.831 2.131 -1.480; H -3.566 1.377 -2.039; H -3.046 2.713 -1.521"}], "run_times": ["a search by a learned potential (OrbMol-v2, with a cheap continuum), with single points by B3LYP-D4 in C-PCM water in PySCF, 3 runs (3 to 19 atoms): 18 to 307 s each on 8 vCPUs (AMD EPYC).", "relaxation of the likeliest forms by B3LYP-D4 in C-PCM water, in PySCF, 4 runs (16 to 25 atoms): 163 to 1,131 s each on 8 vCPUs (AMD EPYC).", "a search by a learned potential (OrbMol-v2, with a cheap continuum), with single points and forces by B3LYP-D4 in C-PCM water in PySCF, 2 runs (19 atoms): 351 to 398 s each on 8 vCPUs (AMD EPYC, Intel Xeon).", "relaxation of the likeliest forms by B3LYP-D4 in C-PCM water, in PySCF, 2 runs (3 to 9 atoms): 17 to 30 s each on 4 vCPUs (AMD EPYC).", "vibrations by B3LYP-D4 in C-PCM water, in PySCF, 3 runs (3 to 13 atoms): 5 to 386 s each on 4 vCPUs (AMD EPYC, Intel Xeon).", "def2-TZVPD single points in PySCF, in four functionals in SMD water, and in ωB97M-V also in C-PCM and a vacuum, 10 runs (3 to 19 atoms): 11 to 858 s each on 4 vCPUs (AMD EPYC).", "vibrations by B3LYP-D4 in C-PCM water, in PySCF, 4 runs (16 to 19 atoms): 253 to 358 s each on 16 vCPUs (AMD EPYC, Intel Xeon).", "a search of outer waters by a learned potential (OrbMol-v2, with a cheap continuum), 7 runs (45 to 55 atoms): 450 to 1,387 s each on 32 vCPUs (AMD EPYC, Intel Xeon).", "relaxation with outer waters by B3LYP-D4 in C-PCM water, in PySCF, 7 runs (45 to 55 atoms): 525 to 1,213 s each on 16 vCPUs (AMD EPYC, Intel Xeon).", "def2-TZVPD single points in PySCF, in three functionals in SMD water, 4 runs (45 to 49 atoms): 602 to 966 s each on 16 vCPUs (AMD EPYC).", "def2-TZVPD single points in PySCF, in three functionals in SMD water, 3 runs (55 atoms): 591 to 764 s each on 32 vCPUs (AMD EPYC).", "vibrations with outer waters by B3LYP-D4 in C-PCM water, in PySCF, 7 runs (45 to 55 atoms): 1,414 to 3,347 s each on 32 vCPUs (AMD EPYC, Intel Xeon).", "a search by a learned potential (OrbMol-v2, with a cheap continuum), with single points and forces by B3LYP-D4 in C-PCM water in PySCF, 2 runs (25 atoms): 683 to 713 s each on 16 vCPUs (AMD EPYC)."]}